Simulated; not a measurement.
{"formula": "La2ZnNiO6", "space_group": "R-3", "property": "infrared spectrum", "method": {"name": "r²SCAN+U (U = 2.4 eV on Ni), from the harmonic vibrations at Γ and the Born charges", "program": "dft", "known_error": "In our tests of r²SCAN on 200 measured infrared and Raman lines of 41 crystals, half of the frequencies were within 1.6% and nine in ten within 7%, soft ones worst, but no intensity was compared with a measurement."}, "notes": ["By symmetry, the optical modes are 4Ag + 4Eg, seen in Raman spectra alone; and 5Au + 5Eu, seen in infrared spectra alone.", "Only a few kinds of bond are examined in naming a mode's motion, so it may also stretch others.", "The lines are at their harmonic, transverse frequencies. Stability away from Γ wasn't calculated. Intensities are areas, averaged over directions and for a mole of the formula as it's written. A relative one has the largest as 100, and is null where symmetry forbids the line. Brackets give the direction of the field that is absorbed. Only the main shares of the kinetic energy are given.", "The remaining notes are on the crystal's structure and ground state.", "In a compound of low-spin Fe, Co or Ni without moments, the gap in r²SCAN+U can be too wide as well as too narrow."], "values": {"infrared_active_lines": 10, "strongest_line_cm-1": 597, "its_intensity_km_per_mol": 1905, "total_intensity_km_per_mol": 8096, "highest_polar_longitudinal_frequency_cm-1": 656, "lines": [{"frequency_cm-1": 67, "symmetry": "Eg", "relative_intensity": null, "raman_active": true, "kinetic_energy": "O 84%, La 16%"}, {"frequency_cm-1": 126, "symmetry": "Ag", "relative_intensity": null, "raman_active": true, "kinetic_energy": "La 99%"}, {"frequency_cm-1": 137, "symmetry": "Au (∥ c)", "relative_intensity": 36, "raman_active": false, "kinetic_energy": "La 43%, O 33%"}, {"frequency_cm-1": 163, "symmetry": "Eu (⊥ c)", "relative_intensity": 47, "raman_active": false, "kinetic_energy": "La 42%, O 23%, Zn 22%"}, {"frequency_cm-1": 164, "symmetry": "Eg", "relative_intensity": null, "raman_active": true, "kinetic_energy": "La 84%, O 16%"}, {"frequency_cm-1": 224, "symmetry": "Au (∥ c)", "relative_intensity": 27, "raman_active": false, "kinetic_energy": "Zn 74%, O 22%"}, {"frequency_cm-1": 234, "symmetry": "Eu (⊥ c)", "relative_intensity": 64, "raman_active": false, "kinetic_energy": "Zn 56%, O 37%"}, {"frequency_cm-1": 249, "symmetry": "Ag", "relative_intensity": null, "raman_active": true, "kinetic_energy": "O 100%"}, {"frequency_cm-1": 283, "symmetry": "Eu (⊥ c)", "relative_intensity": 23, "raman_active": false, "kinetic_energy": "O 82%"}, {"frequency_cm-1": 363, "symmetry": "Ag", "relative_intensity": null, "raman_active": true, "kinetic_energy": "O 99%"}, {"frequency_cm-1": 387, "symmetry": "Au (∥ c)", "relative_intensity": 1, "raman_active": false, "kinetic_energy": "O 96%"}, {"frequency_cm-1": 396, "symmetry": "Au (∥ c)", "relative_intensity": 4, "raman_active": false, "kinetic_energy": "O 56%, Ni 42%"}, {"frequency_cm-1": 418, "symmetry": "Eg", "relative_intensity": null, "raman_active": true, "kinetic_energy": "O 100%"}, {"frequency_cm-1": 436, "symmetry": "Eu (⊥ c)", "relative_intensity": 60, "raman_active": false, "kinetic_energy": "O 57%, Ni 42%"}, {"frequency_cm-1": 520, "symmetry": "Eg", "relative_intensity": null, "raman_active": true, "kinetic_energy": "O 100%", "motion": "stretches Ni–O"}, {"frequency_cm-1": 580, "symmetry": "Au (∥ c)", "relative_intensity": 63, "raman_active": false, "kinetic_energy": "O 74%, Ni 26%", "motion": "stretches Ni–O"}, {"frequency_cm-1": 597, "symmetry": "Eu (⊥ c)", "relative_intensity": 100, "raman_active": false, "kinetic_energy": "O 82%, Ni 18%", "motion": "stretches Ni–O"}, {"frequency_cm-1": 659, "symmetry": "Ag", "relative_intensity": null, "raman_active": true, "kinetic_energy": "O 100%", "motion": "stretches Ni–O"}]}, "structure": {"cell": {"a": 5.503, "c": 13.16}, "sites": [["La", "6c", 0, 0, 0.2508], ["Zn", "3a", 0, 0, 0], ["Ni", "3b", 0, 0, 0.5], ["O", "18f", 0.0155, 0.4517, 0.2478]], "relaxed_in": "r²SCAN+U (U = 2.4 eV on Ni)", "starting_structure": "a calculated one from the Materials Project"}, "ground_state": {"method": "r²SCAN+U", "program": "dft", "energy_above_hull_meV_per_atom": 2, "magnetic_order": "none"}, "notes_on_the_results": {"notes": ["The Born charges, as means over directions and each element's atoms, are 4.33 for La, 3.04 for Zn, 2.41 for Ni and −2.35 for O. A line's dipole needn't follow from the mean Born charges, since their principal values run from −3.28 to −1.78 for O."]}, "run_times": {"this_property": ["r²SCAN+U DFPT Γ-point phonons, permittivity and Born charges with their ground state (10 atoms, 5×5×5 k-mesh, 6×6×6 k-mesh for the field's response in a reduced basis, 10×10×10 k-mesh for the sum of the electric susceptibility): 6.9 min on 4 vCPUs (AMD EPYC 9R45)."]}}